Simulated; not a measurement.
{"subject": "A step of wet etching: the Si–O bond of Si(OH)₂–O in the ring Si(OH)₂O(Si(OH)₂O), attacked in water by water, with 3 further water molecules", "context": "The cluster is a free molecule that stands for one site of strained SiO₂, with no lattice to hold it. The etchant is met in rinses and every aqueous bath. Clusters and etchants are crossed systematically, so this needn't be a workable etch, and one step's rate isn't a film's etch rate.", "cluster_smiles": "O[Si]1(O)O[Si:1](O)(O)[O:2]1", "etchant_smiles": "[OH2:3]", "numbered_atoms": "1 is the centre, 2 leaves it, and 3 or an atom like it attacks. Protons on N, O, S and halogens are free to move, so the names are of the starting forms.", "total_charge": 0, "method": {"search": "A learned potential (OrbMol-v2), with a correction for the solvent that we fitted to DFT, searched at random for the complexes, intermediates and saddles, with protons passing directly or by way of the other molecules. It kept only paths on which the named etchant breaks the named bond, though a water may bind the centre too, and which leave the cluster's other bonds whole. So an attack by another of the molecules, on another bond or on a capping group may be faster. Most of that search ran on a quicker network that we taught to copy the potential, which then refined the lowest. All structures are closed shells, so no path by way of radicals, or of the solid's own electrons and holes, was searched.", "structures_and_vibrations": "B3LYP-D4 in PySCF, in a C-PCM continuum of water with SMD's radii (but at least 2 Å for metals), then converged the lowest candidates, followed each saddle downhill to both its ends by relaxations in short steps, and gave the vibrations, by differences of its forces. Its basis is def2-SVP on H to F, and def2-TZVP on heavier atoms without the main groups' f functions, with diffuse functions on N, chalcogens and halogens. Every structure, vibration and energy here is from DFT or beyond. ", "energies": "Final energies are single points by PySCF, in the def2-TZVPD basis with density fitting, in SMD's continuum of water at 25 °C, with SMD18's radii for Br and I and at least 2 Å for each metal. Elements past Kr have def2's scalar-relativistic core potentials, and there is no other relativity, no spin–orbit coupling and no counterpoise correction. The second continuum is C-PCM, with 1.2 times the van der Waals radii (1.32 Å for H, and at least 2.4 Å for metals) and no surface tensions. The values in a vacuum are on the same structures. There most ions with two or more negative charges don't bind their last electrons, which only the basis holds in. CCSD(T) is a composite estimate of its basis limit in a vacuum, with ωB97M-V's solvation energy added: Hartree–Fock in quadruple zeta, MP2's correlation extrapolated from triple and quadruple zeta (both by PySCF), and Psi4's DLPNO-CCSD(T) less its local MP2 in triple zeta, with its normal cut-offs, but for a tight one on pairs and looser ones on triples. The bases are jun-cc-pV(n+d)Z for H, B to F and Al to Cl, cc-pwCVnZ for the d block, and aug-cc-pwCVnZ less its highest diffuse shell for the heavier p block, with core potentials from Cu on. The d block's outer cores and the heavier p block's d shells are correlated, and other cores are frozen. On 14 small reactions of ours, the local approximation was 0.014 eV (0.6% of their mean size) from canonical CCSD(T) on average, and at most 0.04 eV (3%), and bound every complex a little too weakly.", "charges_and_bond_orders": "Charges, Wiberg's bond orders (both in intrinsic atomic orbitals) and frontier levels are ωB97M-V's in SMD. Atoms are numbered by their lines in that point's own structure, and angles are in degrees.", "free_energies": "A free energy adds to each method's energy the zero-point and thermal terms of a rigid rotor and harmonic oscillator, with Grimme's free-rotor entropy for soft modes, at 1 mol/L. Each state is the lowest arrangement that was found for it, with no symmetry number or entropy of conformers, so values are for one bond. Changes of conformer and of hydrogen bonds, the moves of protons away from an intermediate's centre or within the reactants' and products' complexes, and a metal's uptake of water are all taken to be fast.", "barriers_and_rates": "The barrier is the largest rise in free energy along the path, from the separate reactants, their complex, or any intermediate that is reached before that rise's top. B3LYP-D4, with estimated thermal terms, judges which minima off the path are so reached. But where such a minimum seemed deep enough to raise the barrier, and its way in lay within about 30 kJ/mol of that top, ωB97M-V at 25 °C settles it for all methods. Every method's barrier is along the path that is lowest by ωB97M-V, which needn't be its own lowest. Rates are Eyring's, with no tunnelling or recrossing. The continuum is that of pure water at 25 °C at every temperature, which is a rough stand-in for a hot or concentrated bath, and its own entropy is counted in the energy. Bringing molecules together costs a gas's entropy here, so a barrier from the separate reactants probably grows too fast with temperature, by roughly 15 kJ/mol in 100 K, and these rates give no reliable activation energy."}, "known_errors": "These calculations missed their check against measurements, in every method. On 31 measured rates of molecules in water, ωB97M-V's barriers are 13 kJ/mol (17%) off on average, which is over a hundredfold in rate. It orders 49 of 53 clearly different pairs of molecules' rates rightly, but its differences are about as far off as the measured ones are large. Against 19 etch rates of Si, Ge and their compounds, each taken as one site's barrier, it's 27 kJ/mol (30%) off, and orders only 16 of 21 clear pairs rightly, so it doesn't predict selectivities. Its 22 activation energies are 30 kJ/mol (51%) too low on average. No molecule tested an oxidation, fluoride's attack on Si, or any bond of Si or Ge but Si–O, and nothing tested HfO₂, ZrO₂, a low-k film or any III–V compound but AlN. For Si–O bonds, ωB97M-V's barriers are 13 kJ/mol (19%) too high on average for four methylsiloxanes with H₃O⁺ and OH⁻, but 30 (30%) too low against six etch rates of silica. In our own tests, three new searches in place of the one, with an earlier and less thorough way of following them up, moved 102 barriers by 4 kJ/mol (6%) on average, 13 of them by over 10, and by at most 26. Converging and vibrating the structures again in a triple-zeta basis on every atom moved 21 smaller cases' barriers by 1.2 kJ/mol (1.4%) on average, and by at most 4. The forces leave out the grid's response. Adding it, on a finer grid, moved 34 structures' free energies by 0.3 kJ/mol on average (0.4% of a typical barrier), and by at most 3.", "separate_reactants": {"about": "The zero of every level is the cluster alone at 1 mol/L, and the etchant together with its waters at 13.8 mol/L, which is pure water's 55.3 shared among such clusters, each in the continuum.", "cluster": {"centre": "Si5", "centre's_charge": 1.97, "centre's_neighbours": [{"atoms": "Si5–O8", "group": "O(Si), which leaves", "length_ang": 1.678, "bond_order": 0.66, "charge": -1.06, "hydrogen_bonds_accepted": 0}, {"atoms": "Si5–O4", "group": "O(Si)", "length_ang": 1.677, "bond_order": 0.66, "charge": -1.06, "hydrogen_bonds_accepted": 0, "angle_from_the_leaving_atom": 88}, {"atoms": "Si5–O6", "group": "OH", "length_ang": 1.614, "bond_order": 0.8, "charge": -0.89, "hydrogen_bonds_accepted": 0, "angle_from_the_leaving_atom": 116}, {"atoms": "Si5–O7", "group": "OH", "length_ang": 1.614, "bond_order": 0.8, "charge": -0.89, "hydrogen_bonds_accepted": 0, "angle_from_the_leaving_atom": 116}], "highest_filled_eV": -11.492, "lowest_empty_eV": 0.429}, "etchant_with_its_waters": {"molecules": "4 H₂O", "highest_filled_eV": -11.552}}, "mechanism": "associative: the centre takes a new group, and the bond breaks afterwards", "lowest_path_found": [{"point": "the reactants' complex", "molecules": "Si₂H₄O₆ + 4 H₂O", "free_energy_at_25_C_kJ_per_mol": {"ωB97M-V": -4.1, "PBE0-D3(BJ)": -9.6, "r²SCAN-D4": -11.0, "LC-ωPBE-D3(BJ)": -2.7, "ωB97M-V in C-PCM": -4.6}, "energy_without_thermal_terms_by_ωB97M-V_kJ_per_mol": -61.8, "centre": "Si5", "centre's_charge": 1.94, "centre's_neighbours": [{"atoms": "Si5–O8", "group": "O(Si), which leaves", "length_ang": 1.687, "bond_order": 0.63, "charge": -1.04, "hydrogen_bonds_accepted": 1}, {"atoms": "Si5–O4", "group": "O(Si)", "length_ang": 1.678, "bond_order": 0.65, "charge": -1.06, "hydrogen_bonds_accepted": 0, "angle_from_the_leaving_atom": 88}, {"atoms": "Si5–O6", "group": "OH", "length_ang": 1.617, "bond_order": 0.8, "charge": -0.91, "hydrogen_bonds_accepted": 0, "angle_from_the_leaving_atom": 114}, {"atoms": "Si5–O7", "group": "OH", "length_ang": 1.605, "bond_order": 0.84, "charge": -0.91, "hydrogen_bonds_accepted": 0, "angle_from_the_leaving_atom": 115}], "imaginary_modes_counted_as_real_per_cm": ["27i"]}, {"point": "saddle 1", "what": "Between the two ends of its descents, Si5–O10 forms.", "unstable_mode_per_cm": "37i", "that_mode_mostly_changes": ["Si5–O10"], "free_energy_at_25_C_kJ_per_mol": {"ωB97M-V": 11.0, "PBE0-D3(BJ)": 10.3, "r²SCAN-D4": 7.3, "LC-ωPBE-D3(BJ)": 13.7, "ωB97M-V in C-PCM": 10.4}, "energy_without_thermal_terms_by_ωB97M-V_kJ_per_mol": -40.3, "centre": "Si5", "centre's_charge": 1.92, "centre's_neighbours": [{"atoms": "Si5–O8", "group": "O(Si), which leaves", "length_ang": 1.704, "bond_order": 0.61, "charge": -1.03, "hydrogen_bonds_accepted": 1}, {"atoms": "Si5–O4", "group": "O(Si)", "length_ang": 1.683, "bond_order": 0.65, "charge": -1.05, "hydrogen_bonds_accepted": 0, "angle_from_the_leaving_atom": 87}, {"atoms": "Si5–O6", "group": "OH", "length_ang": 1.625, "bond_order": 0.78, "charge": -0.9, "hydrogen_bonds_accepted": 0, "angle_from_the_leaving_atom": 106}, {"atoms": "Si5–O7", "group": "OH", "length_ang": 1.613, "bond_order": 0.81, "charge": -0.92, "hydrogen_bonds_accepted": 0, "angle_from_the_leaving_atom": 111}, {"atoms": "Si5–O10", "group": "OH₂", "length_ang": 2.647, "bond_order": 0.1, "charge": -0.76, "hydrogen_bonds_accepted": 0, "angle_from_the_leaving_atom": 167}]}, {"point": "intermediate 1", "what": "an adduct", "molecules": "Si₂H₆O₇ + 3 H₂O", "free_energy_at_25_C_kJ_per_mol": {"ωB97M-V": 5.4, "PBE0-D3(BJ)": 3.8, "r²SCAN-D4": -0.7, "LC-ωPBE-D3(BJ)": 5.2, "ωB97M-V in C-PCM": 11.1}, "energy_without_thermal_terms_by_ωB97M-V_kJ_per_mol": -60.5, "centre": "Si5", "centre's_charge": 1.88, "centre's_neighbours": [{"atoms": "Si5–O8", "group": "O(Si), which leaves", "length_ang": 1.7, "bond_order": 0.64, "charge": -1.06, "hydrogen_bonds_accepted": 0}, {"atoms": "Si5–O4", "group": "O(Si)", "length_ang": 1.791, "bond_order": 0.53, "charge": -1.08, "hydrogen_bonds_accepted": 0, "angle_from_the_leaving_atom": 84}, {"atoms": "Si5–O6", "group": "OH₂", "length_ang": 1.869, "bond_order": 0.41, "charge": -0.7, "hydrogen_bonds_accepted": 0, "angle_from_the_leaving_atom": 87}, {"atoms": "Si5–O7", "group": "OH", "length_ang": 1.655, "bond_order": 0.74, "charge": -0.91, "hydrogen_bonds_accepted": 0, "angle_from_the_leaving_atom": 124}, {"atoms": "Si5–O10", "group": "OH", "length_ang": 1.674, "bond_order": 0.69, "charge": -0.88, "hydrogen_bonds_accepted": 1, "angle_from_the_leaving_atom": 119}]}, {"point": "saddle 2", "what": "Between the two ends of its descents, H19 moves from O11 to O10.", "unstable_mode_per_cm": "551i", "that_mode_mostly_changes": ["O10–H19", "O11–H19"], "free_energy_at_25_C_kJ_per_mol": {"ωB97M-V": 8.8, "PBE0-D3(BJ)": 3.0, "r²SCAN-D4": -3.2, "LC-ωPBE-D3(BJ)": 5.6, "ωB97M-V in C-PCM": 13.3}, "energy_without_thermal_terms_by_ωB97M-V_kJ_per_mol": -46.5, "note": "By ωB97M-V, with the thermal terms, it lies under a neighbouring minimum, and so is no barrier from that side.", "centre": "Si5", "centre's_charge": 1.88, "centre's_neighbours": [{"atoms": "Si5–O8", "group": "O(Si), which leaves", "length_ang": 1.833, "bond_order": 0.49, "charge": -1.08, "hydrogen_bonds_accepted": 0}, {"atoms": "Si5–O4", "group": "O(Si)", "length_ang": 1.72, "bond_order": 0.61, "charge": -1.03, "hydrogen_bonds_accepted": 1, "angle_from_the_leaving_atom": 82}, {"atoms": "Si5–O6", "group": "OH", "length_ang": 1.677, "bond_order": 0.69, "charge": -0.88, "hydrogen_bonds_accepted": 1, "angle_from_the_leaving_atom": 94}, {"atoms": "Si5–O7", "group": "OH", "length_ang": 1.662, "bond_order": 0.73, "charge": -0.91, "hydrogen_bonds_accepted": 0, "angle_from_the_leaving_atom": 94}, {"atoms": "Si5–O11", "group": "OH₂", "length_ang": 1.79, "bond_order": 0.49, "charge": -0.77, "hydrogen_bonds_accepted": 0, "angle_from_the_leaving_atom": 171}], "other_changing_bonds": [{"atoms": "O10–H19", "length_ang": 1.221, "bond_order": 0.41}, {"atoms": "O11–H19", "length_ang": 1.196, "bond_order": 0.43}]}, {"point": "intermediate 2", "what": "an adduct", "molecules": "Si₂H₅O₇⁻ + H₃O⁺ + 2 H₂O", "free_energy_at_25_C_kJ_per_mol": {"ωB97M-V": 12.6, "PBE0-D3(BJ)": 7.2, "r²SCAN-D4": 1.1, "LC-ωPBE-D3(BJ)": 10.7, "ωB97M-V in C-PCM": 15.8}, "energy_without_thermal_terms_by_ωB97M-V_kJ_per_mol": -44.1, "centre": "Si5", "centre's_charge": 1.89, "centre's_neighbours": [{"atoms": "Si5–O8", "group": "O(Si), which leaves", "length_ang": 1.945, "bond_order": 0.37, "charge": -0.99, "hydrogen_bonds_accepted": 1}, {"atoms": "Si5–O4", "group": "O(Si)", "length_ang": 1.711, "bond_order": 0.63, "charge": -1.06, "hydrogen_bonds_accepted": 0, "angle_from_the_leaving_atom": 79}, {"atoms": "Si5–O6", "group": "OH", "length_ang": 1.708, "bond_order": 0.65, "charge": -0.95, "hydrogen_bonds_accepted": 0, "angle_from_the_leaving_atom": 174}, {"atoms": "Si5–O7", "group": "OH", "length_ang": 1.677, "bond_order": 0.68, "charge": -0.88, "hydrogen_bonds_accepted": 1, "angle_from_the_leaving_atom": 87}, {"atoms": "Si5–O12", "group": "OH", "length_ang": 1.682, "bond_order": 0.67, "charge": -0.88, "hydrogen_bonds_accepted": 1, "angle_from_the_leaving_atom": 87}]}, {"point": "saddle 3", "what": "Between the two ends of its descents, Si5–O8 breaks and H17 moves from O9 to O8.", "unstable_mode_per_cm": "136i", "that_mode_mostly_changes": ["O8–H17", "O9–H17"], "free_energy_at_25_C_kJ_per_mol": {"ωB97M-V": 10.9, "PBE0-D3(BJ)": 6.0, "r²SCAN-D4": -0.4, "LC-ωPBE-D3(BJ)": 9.3, "ωB97M-V in C-PCM": 13.4}, "energy_without_thermal_terms_by_ωB97M-V_kJ_per_mol": -42.6, "note": "By ωB97M-V, with the thermal terms, it lies under a neighbouring minimum, and so is no barrier from that side.", "centre": "Si5", "centre's_charge": 1.89, "centre's_neighbours": [{"atoms": "Si5–O8", "group": "O(Si), which leaves", "length_ang": 1.973, "bond_order": 0.35, "charge": -0.98, "hydrogen_bonds_accepted": 1}, {"atoms": "Si5–O4", "group": "O(Si)", "length_ang": 1.705, "bond_order": 0.64, "charge": -1.06, "hydrogen_bonds_accepted": 0, "angle_from_the_leaving_atom": 78}, {"atoms": "Si5–O6", "group": "OH", "length_ang": 1.704, "bond_order": 0.65, "charge": -0.94, "hydrogen_bonds_accepted": 0, "angle_from_the_leaving_atom": 174}, {"atoms": "Si5–O7", "group": "OH", "length_ang": 1.675, "bond_order": 0.68, "charge": -0.88, "hydrogen_bonds_accepted": 1, "angle_from_the_leaving_atom": 86}, {"atoms": "Si5–O12", "group": "OH", "length_ang": 1.679, "bond_order": 0.68, "charge": -0.88, "hydrogen_bonds_accepted": 1, "angle_from_the_leaving_atom": 87}], "other_changing_bonds": [{"atoms": "O8–H17", "length_ang": 1.299, "bond_order": 0.33}, {"atoms": "O9–H17", "length_ang": 1.122, "bond_order": 0.5}]}, {"point": "the products' complex", "molecules": "Si₂H₆O₇ + 3 H₂O", "free_energy_at_25_C_kJ_per_mol": {"ωB97M-V": -82.7, "PBE0-D3(BJ)": -85.1, "r²SCAN-D4": -89.2, "LC-ωPBE-D3(BJ)": -80.6, "ωB97M-V in C-PCM": -85.5}, "energy_without_thermal_terms_by_ωB97M-V_kJ_per_mol": -140.0, "centre": "Si5", "centre's_charge": 1.96, "centre's_neighbours": [{"atoms": "Si5–O8", "group": "OH(Si), which leaves", "length_ang": 3.861, "bond_order": 0, "charge": -0.94, "hydrogen_bonds_accepted": 0}, {"atoms": "Si5–O4", "group": "O(Si)", "length_ang": 1.633, "bond_order": 0.69, "charge": -1.03, "hydrogen_bonds_accepted": 0}, {"atoms": "Si5–O6", "group": "OH", "length_ang": 1.628, "bond_order": 0.77, "charge": -0.94, "hydrogen_bonds_accepted": 0}, {"atoms": "Si5–O7", "group": "OH", "length_ang": 1.63, "bond_order": 0.77, "charge": -0.94, "hydrogen_bonds_accepted": 0}, {"atoms": "Si5–O10", "group": "OH", "length_ang": 1.634, "bond_order": 0.75, "charge": -0.92, "hydrogen_bonds_accepted": 0}]}], "barrier": {"at_25_C_kJ_per_mol": {"ωB97M-V": 16.7, "PBE0-D3(BJ)": 19.9, "r²SCAN-D4": 18.2, "LC-ωPBE-D3(BJ)": 16.4, "ωB97M-V in C-PCM": 20.5}, "range_over_the_methods_kJ_per_mol": 4.1, "that_range_as_percent_of_ωB97M-V's_barrier": 25, "by_ωB97M-V_it_runs": "from the reactants' complex to intermediate 2", "its_parts_by_ωB97M-V_kJ_per_mol": {"energy_in_a_vacuum": -2.1, "the_continuum": 19.7, "zero_point_energy": -3.0, "thermal_enthalpy": -1.8, "minus_T_times_entropy": 3.8}, "the_same_rise_by_the_structures'_B3LYP-D4_kJ_per_mol": 19.8}, "rates": [{"celsius": 25, "barrier_by_ωB97M-V_kJ_per_mol": 16.7, "log10_of_the_rate_per_second_in_pure_water": {"ωB97M-V": 9.9, "PBE0-D3(BJ)": 9.3, "r²SCAN-D4": 9.6, "LC-ωPBE-D3(BJ)": 9.9, "ωB97M-V in C-PCM": 9.2}}, {"celsius": 80, "barrier_by_ωB97M-V_kJ_per_mol": 22.3, "log10_of_the_rate_per_second_in_pure_water": {"ωB97M-V": 9.6, "PBE0-D3(BJ)": 9.9, "r²SCAN-D4": 10.2, "LC-ωPBE-D3(BJ)": 9.5, "ωB97M-V in C-PCM": 9.1}}, {"celsius": 160, "barrier_by_ωB97M-V_kJ_per_mol": 36.5, "log10_of_the_rate_per_second_in_pure_water": {"ωB97M-V": 8.6, "PBE0-D3(BJ)": 9.1, "r²SCAN-D4": 9.4, "LC-ωPBE-D3(BJ)": 8.7, "ωB97M-V in C-PCM": 8.2}}], "net_reaction": {"about": "That bond's reaction with the neutral reagent, between separate molecules in the continuum with no explicit water, each at 1 mol/L but for water, which is pure. Against eight measured equilibria, ωB97M-V's net reactions are 28 kJ/mol (109%) too favourable for the four in which HF replaces a borate's OH, and 6 (47%) off on average for the rest.", "smiles": "O + O[Si]1(O)O[Si](O)(O)O1 >> O[Si](O)(O)O[Si](O)(O)O", "free_energy_at_25_C_kJ_per_mol": {"ωB97M-V": -75.8, "PBE0-D3(BJ)": -73.6, "r²SCAN-D4": -78.4, "LC-ωPBE-D3(BJ)": -73.1, "CCSD(T)": -76.7, "ωB97M-V in C-PCM": -78.4}, "energy_without_thermal_terms_by_ωB97M-V_kJ_per_mol": -105.1}, "other_saddles_or_held_points": {"about": "These are the structures' own B3LYP-D4 energies, with no thermal terms, above the reactants' complex. None is on the paths above.", "list": [{"between": ["the products' complex", "an adduct"], "is_a_saddle": true, "energy_kJ_per_mol": 36.0, "changing_bonds_ang": ["Si–O 1.97"]}, {"between": ["intermediate 2", "an adduct"], "is_a_saddle": true, "energy_kJ_per_mol": 37.2, "changing_bonds_ang": ["O–H 1.26", "O–H 1.16"]}, {"between": ["the products' complex", "intermediate 1"], "is_a_saddle": true, "energy_kJ_per_mol": 39.5, "changing_bonds_ang": ["Si–O 1.87", "O–H 1.20", "O–H 1.03", "O–H 1.21", "O–H 1.55"]}, {"between": ["intermediate 1", "an adduct"], "is_a_saddle": true, "energy_kJ_per_mol": 42.1, "changing_bonds_ang": ["O–H 1.21", "O–H 1.21", "O–H 1.02", "O–H 1.55"]}]}, "starts_in_the_search": 9649, "series": ["Rings of O and Si(OH)₂, in which what changes is the ring's size", "Si(OH)₂–O in the ring Si(OH)₂O(Si(OH)₂O) with each etchant"], "structures_ang": {"the separate cluster": ["O 1.594 0.560 -1.748", "Si 0.501 0.804 -0.583", "O 0.276 2.393 -0.418", "O 0.780 -0.010 0.857", "Si -0.673 -0.838 0.728", "O -0.571 -2.446 0.640", "O -1.752 -0.583 1.901", "O -0.947 -0.028 -0.715", "H 1.903 -0.333 -1.968", "H 0.868 3.029 -0.848", "H 0.028 -2.868 0.005", "H -2.009 0.319 2.148"], "the reactants' complex": ["O -0.231 -1.007 2.202", "Si 0.567 -1.144 0.820", "O 1.897 -2.024 1.093", "O -0.323 -1.646 -0.512", "Si 0.074 -0.265 -1.380", "O 1.034 -0.563 -2.647", "O -1.138 0.658 -1.886", "O 0.886 0.293 -0.011", "O 0.097 2.747 1.057", "O -2.306 1.936 0.130", "O -2.631 0.045 2.098", "O 2.999 -2.107 -1.450", "H -1.157 -0.606 2.187", "H 2.445 -2.165 0.283", "H 1.807 -1.136 -2.423", "H -1.674 1.147 -1.197", "H 0.522 1.940 0.691", "H 0.528 3.488 0.606", "H -2.979 2.616 -0.023", "H -1.503 2.403 0.486", "H -3.284 -0.614 1.816", "H -2.615 0.722 1.378", "H 3.101 -3.004 -1.809", "H 3.885 -1.713 -1.510"], "saddle 1": ["O -1.319 -1.407 -2.972", "Si -0.470 -0.661 -1.808", "O 0.410 0.443 -2.571", "O 0.356 -1.665 -0.754", "Si -0.548 -1.155 0.571", "O -1.661 -2.191 1.146", "O 0.202 -0.299 1.714", "O -1.384 -0.133 -0.505", "O -1.731 2.556 0.010", "O 0.879 -3.052 1.743", "O 0.717 2.247 1.098", "O 2.151 1.840 -1.192", "H -1.969 -2.084 -2.728", "H 1.090 0.974 -2.052", "H -1.317 -2.870 1.748", "H 0.441 0.651 1.528", "H -2.464 2.702 0.628", "H -1.749 1.592 -0.188", "H 1.600 -2.614 2.220", "H 1.322 -3.623 1.096", "H -0.182 2.526 0.778", "H 0.976 2.876 1.789", "H 1.714 2.030 -0.325", "H 2.937 1.316 -0.973"], "intermediate 1": ["O 3.694 -0.097 -0.856", "Si 2.167 -0.466 -0.410", "O 1.835 -1.788 -1.277", "O 1.877 -0.493 1.205", "Si 0.669 0.824 1.083", "O -0.500 2.219 0.658", "O 1.372 1.854 2.170", "O 1.066 0.779 -0.569", "O -2.124 1.774 -1.268", "O -0.635 -0.076 1.625", "O -2.339 -0.809 -0.411", "O -0.636 -2.760 -1.360", "H 4.136 0.641 -0.409", "H 0.904 -2.153 -1.279", "H -1.008 2.609 1.388", "H 2.127 1.470 2.638", "H -1.691 1.834 -2.135", "H -1.144 2.074 -0.133", "H -1.293 -2.099 -1.029", "H -1.847 -0.573 0.412", "H -0.373 -0.938 1.983", "H -3.215 -1.108 -0.123", "H -2.302 0.812 -1.123", "H -0.738 -3.528 -0.778"], "saddle 2": ["O -2.293 2.238 0.024", "Si -2.294 0.628 0.279", "O -3.788 0.212 -0.221", "O -1.045 -0.190 -0.464", "Si -0.384 -0.832 0.988", "O 0.765 0.072 1.809", "O -0.835 -2.295 1.633", "O -1.794 0.078 1.725", "O 0.174 0.547 -2.788", "O 2.284 -0.366 -1.459", "O 0.878 -1.657 0.021", "O 2.729 1.443 0.434", "H -1.496 2.738 0.253", "H -4.060 -0.714 -0.139", "H 0.376 0.681 2.455", "H -1.582 -2.234 2.247", "H -0.363 0.252 -2.012", "H -0.116 -0.005 -3.529", "H 1.593 -1.044 -0.714", "H 2.577 0.381 -0.861", "H 1.612 0.026 -2.090", "H 1.408 -2.312 0.501", "H 2.075 0.984 1.014", "H 3.579 1.369 0.896"], "intermediate 2": ["O -1.638 -1.965 -2.496", "Si -1.772 -1.094 -1.125", "O -2.939 -1.908 -0.329", "O -2.047 0.522 -1.332", "Si -0.675 1.150 -0.525", "O -1.016 2.791 -0.855", "O 0.836 1.201 -1.250", "O -0.399 -0.764 -0.317", "O 1.495 -1.670 0.909", "O 3.061 -0.250 -0.603", "O 0.907 -0.096 2.894", "O -0.719 1.242 1.154", "H -0.973 -1.695 -3.148", "H -3.221 -1.582 0.538", "H -1.954 3.027 -0.826", "H 1.057 2.078 -1.599", "H 0.614 -1.354 0.342", "H 2.240 -1.196 0.410", "H 2.303 0.332 -0.867", "H 3.690 0.333 -0.150", "H 1.372 -1.160 1.777", "H 0.375 -0.495 3.599", "H 0.266 0.406 2.328", "H -0.861 2.147 1.469"], "saddle 3": ["O -1.301 -1.987 -2.449", "Si -1.617 -1.157 -1.084", "O -2.755 -2.016 -0.291", "O -1.997 0.434 -1.317", "Si -0.686 1.182 -0.526", "O -1.128 2.786 -0.892", "O 0.826 1.307 -1.236", "O -0.274 -0.731 -0.278", "O 1.644 -1.491 0.976", "O 3.153 0.106 -0.442", "O 0.892 0.045 2.953", "O -0.750 1.287 1.149", "H -1.940 -2.636 -2.780", "H -3.132 -1.656 0.527", "H -2.077 2.971 -0.862", "H 1.000 2.188 -1.602", "H 0.733 -1.225 0.377", "H 2.363 -0.969 0.495", "H 2.349 0.559 -0.801", "H 3.583 -0.304 -1.209", "H 1.469 -0.993 1.838", "H 0.356 -0.389 3.634", "H 0.244 0.507 2.362", "H -0.954 2.183 1.457"], "the products' complex": ["O 1.960 0.502 -1.088", "Si 1.900 0.188 0.528", "O 3.436 -0.094 1.002", "O 0.974 -1.134 0.651", "Si -0.438 -1.954 0.701", "O -0.952 -2.225 -0.820", "O -1.501 -1.148 1.637", "O 1.302 1.422 1.400", "O -0.343 -0.142 -2.451", "O -0.235 -3.447 1.332", "O -2.062 1.713 -1.357", "O -1.383 1.526 1.233", "H 2.445 1.282 -1.398", "H 3.634 -0.159 1.949", "H -0.769 -1.520 -1.492", "H -1.537 -0.160 1.551", "H -1.886 2.577 -1.759", "H 0.549 0.115 -2.119", "H -0.131 -3.532 2.291", "H -0.254 -0.264 -3.408", "H -1.460 1.084 -1.823", "H -1.665 1.671 0.287", "H 0.318 1.560 1.379", "H -1.902 2.138 1.775"]}, "run_times": ["search by a learned potential (OrbMol-v2) plus a model of solvation (24 atoms): 688 s on 32 vCPUs (AMD EPYC).", "convergence of saddles, with the descents to their ends, by B3LYP-D4 in C-PCM water, in PySCF, 7 runs (24 atoms): 434 to 618 s each on 8 vCPUs (AMD EPYC, Intel Xeon).", "relaxation of the lowest candidates by B3LYP-D4 in C-PCM water, in PySCF, 6 runs (15 to 24 atoms): 45 to 858 s each on 8 vCPUs (AMD EPYC, Intel Xeon).", "vibrations by B3LYP-D4 in C-PCM water, in PySCF, 9 runs (12 to 24 atoms): 85 to 778 s each on 16 vCPUs (AMD EPYC, Intel Xeon).", "search by a learned potential (OrbMol-v2) plus a model of solvation, 3 runs (12 to 15 atoms): 83 to 287 s each on 16 vCPUs (AMD EPYC).", "relaxation of the lowest candidates by B3LYP-D4 in C-PCM water, in PySCF, 3 runs (3 to 12 atoms): 17 to 183 s each on 4 vCPUs (AMD EPYC, Intel Xeon).", "vibrations by B3LYP-D4 in C-PCM water, in PySCF, 2 runs (3 to 12 atoms): 7 to 235 s each on 4 vCPUs (AMD EPYC, Intel Xeon).", "search by a learned potential (OrbMol-v2) plus a model of solvation (3 atoms): 10 s on 4 vCPUs (AMD EPYC).", "def2-TZVPD single points in PySCF, in four functionals in SMD water, and in ωB97M-V also in C-PCM and a vacuum, 11 runs (3 to 24 atoms): 18 to 968 s each on 4 vCPUs (AMD EPYC, Intel Xeon)."]}